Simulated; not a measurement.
{"formula": "P2S7", "space_group": "P2_1/c", "property": "orbital make-up of the electronic states", "method": {"name": "r²SCAN+rVV10, with Löwdin's projections of the states", "program": "our DFT code", "known_error": "In our tests on 61 crystals, our DFT code and VASP agreed within 0.05 eV on a centre and 1 point on a share nine times in ten, but another choice of orbitals often changes a share by 10 to 60% of itself, and typically moves a centre by 0.1 eV, or by 0.3 for an early metal's d and 0.7 for a metal's p."}, "notes": ["Our DFT code projects the states on free atoms' orbitals, made orthogonal by Löwdin's method, and our own script averages over energy, so counts and shares are approximate.", "A shell's centre is the mean energy of the middle 80% of its filled states, over all its element's atoms, and its marks are the means around their 10% and 90% points. Its count includes its share of the bonds, so a formally empty shell has one too.", "Energies are from the valence-band top, and states are counted down to −17 eV. A shell may have gaps between its marks, so its centre is a mean and needn't be a level. Weight in a distant band can pull a mark far out, and the centre too.", "The shares of the highest filled and the lowest empty state are means over any states that are degenerate with them. Those within 0.3 eV can differ, since a flatter band nearby can outweigh that state.", "The rest of the states lies in shells that aren't named, such as most elements' outer s, or in no orbital, as between the atoms.", "The remaining notes are on the crystal's structure and ground state.", "The gap in r²SCAN+rVV10 is typically 20 to 30% too narrow, by our tests."], "values": {"filled_shells": {"P 3p": {"electrons_per_atom": 2.8, "centre_eV": null, "lower_mark_eV": null, "upper_mark_eV": -2.7}, "S 3p": {"electrons_per_atom": 4.3, "centre_eV": -2.77, "lower_mark_eV": -7.5, "upper_mark_eV": -0.5}}, "shares_within_0.3_eV_of_the_valence_band_top_percent": {"S 3p": 95, "P 3p": 1, "the rest": 3}, "shares_within_0.3_eV_of_the_conduction_band_bottom_percent": {"S 3p": 57, "P 3p": 15, "the rest": 28}, "shares_of_the_highest_filled_state_percent": {"S 3p": 96, "the rest": 4}, "shares_of_the_lowest_empty_state_percent": {"S 3p": 56, "P 3p": 16, "the rest": 28}}, "structure": {"cell": {"a": 6.506, "b": 10.757, "c": 12.639, "beta": 93.62}, "sites": [["P", "4e", 0.02, 0.1825, 0.1005], ["P", "4e", 0.3431, 0.7058, 0.8196], ["S", "4e", 0.0325, 0.6461, 0.8224], ["S", "4e", 0.0766, 0.2204, 0.9414], ["S", "4e", 0.1533, 0.6572, 0.1058], ["S", "4e", 0.2336, 0.0709, 0.1548], ["S", "4e", 0.2875, 0.6206, 0.3942], ["S", "4e", 0.4039, 0.7403, 0.6604], ["S", "4e", 0.4477, 0.0969, 0.6187]], "relaxed_in": "r²SCAN+rVV10", "starting_structure": "a calculated one from the Materials Project"}, "ground_state": {"method": "r²SCAN+rVV10", "program": "our DFT code", "energy_above_hull_meV_per_atom": 0, "magnetic_order": "none"}, "notes_on_the_results": {"notes": ["Part of P 3p lies far down, among the s bands, which pull its lower mark down to −13.7 eV, and can pull its centre too, which comes out at −7.25 eV, so neither is given as a value."]}, "run_times": {"this_property": ["Our DFT code, r²SCAN+rVV10 single point with density of states (36 atoms, 36 k-points, 270-point k-mesh for the density of states): 2.1 min on 16 vCPUs (AMD EPYC)."]}}